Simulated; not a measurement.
{"formula": "Tm3InN", "space_group": "Pm-3m", "property": "optical response and colour of a metal", "method": {"name": "r²SCAN", "program": "our DFT code", "known_error": "In our tests on 21 metals, its reflectance near 633 nm missed the measured one by 4 percentage points in the median, but by 19 to 28 in copper, TiN and AuAl₂, and in an earlier test by 38 in VN."}, "notes": ["The spectrum is that of independent particles, without local fields or spin–orbit coupling. The free electrons' damping isn't calculated, but taken as 0.1 eV. The transitions between bands are smeared by 0.1 eV, and their lifetimes, which would smooth peaks and dips, are left out.", "A reflectance is a flat surface's at normal incidence, and the colour is that of its mirror reflection in daylight. They and ε are means over polarisations. The film is free-standing and has that mean ε, and the sunlight is AM1.5G. The sphere is far smaller than the wavelength, and a value for a range is a mean over photon energy. The dip is the lowest clear local minimum from 390 to 750 nm, and its place is only rough.", "The 4f electrons of Tm are held in the core, so every transition from or to them is missing.", "The lowest plasmon is taken as the first energy at which ε₁ rises through zero with an ε₂ under 2, or under 5 if that zero is sharp. The strongest peak of energy loss can lie far higher.", "The remaining notes are on the crystal's structure and ground state.", "Tm is calculated as trivalent, with its 4f electrons held in the core, so their moment and levels are left out. Its PAW file is pslibrary's, regenerated with an added f projector that was set by agreement with VASP."], "structure": {"cell": {"a": 4.701}, "sites": [["Tm", "3c", 0, 0.5, 0.5], ["In", "1a", 0, 0, 0], ["N", "1b", 0.5, 0.5, 0.5]], "relaxed_in": "r²SCAN", "starting_structure": "a measured one from the Crystallography Open Database"}, "values": {"unscreened_plasma_energy_of_free_electrons_eV": 3.35, "lowest_plasmon_eV": 0.77, "interband_onset_eV": 1.17, "width_of_clear_window_above_plasmon_eV": 0.4, "reflectance_percent": {"450 nm": 47, "550 nm": 52, "633 nm": 54, "650 nm": 53}, "permittivity_at_633_nm": {"ε1": 8.8, "ε2": 25}, "dip_in_reflectance": {"wavelength_nm": 440, "reflectance_percent": 46}, "interband_ε2": {"0.5 eV": 0.0, "0.75 eV": 0.0, "1 eV": 0.0, "1.25 eV": 3.2, "1.5 eV": 14, "2 eV": 25, "3 eV": 17, "5 eV": 8.2}, "colour_CIELAB": {"L*": 78, "a*": -1, "b*": 4, "C*": 4}, "sunlight_absorbed_by_an_opaque_piece_percent": 52, "daylight_through_a_10_nm_film_percent": 20, "absorption_of_a_small_sphere_in_water_um2_per_um3": {"400 to 700 nm": 13, "700 to 1350 nm": 1.7}, "mean_interband_ε2_from_800_to_2500_nm": 2.8}, "ground_state": {"method": "r²SCAN", "program": "our DFT code", "energy_above_hull_meV_per_atom": 0, "magnetic_order_without_4f_moments": "none"}, "notes_on_the_results": {"notes": ["With the transitions between bands, the lowest plasmon lies at 0.77 eV, where the mean ε₁ rises through zero and ε₂, with the free electrons' part, is 2.4. With such a loss a zero counts only if its width is under a fifth of its energy, and this one's width is 0.09 eV, which depends on the assumed damping.", "Up to 8 eV, the mean ε₂ of the transitions between bands has a local peak of 26 at 1.8 eV. It first reaches 1 at 1.17 eV. It stays under 1 from the plasmon up to 1.17 eV, which is a clear window of 0.40 eV.", "Between 0.5 and 5 eV, a small sphere of it in water absorbs with its most prominent peak at 0.72 eV, where its cross-section for each volume is 25 μm² per μm³ and ε is −2.9 + 2.9i. By 5 eV that cross-section has risen further, to 58. The sphere's plasmon needs ε₁ near −3.5 and a small ε₂."]}, "run_times": {"this_property": ["Our DFT code, r²SCAN single point with independent-particle optics (5 atoms, 9×9×9 k-mesh, 46 empty bands): 68 s on 4 vCPUs (AMD EPYC)."]}}